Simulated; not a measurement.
{"formula": "KBiVBr6", "space_group": "P-31c", "property": "effective masses", "method": {"name": "r²SCAN+U+rVV10 without spin–orbit coupling or phonons, as the bare bands' conductivity masses, averaged over each edge's carriers at 300 K", "program": "The DFT code and BoltzTraP2 26.3.1"}, "notes": ["A carrier's mass is the harmonic mean over directions.", "The distance to the next band is the least at one k-point, among the states within 0.1 eV of the edge.", "A density-of-states mass is that of one band with both spins which would hold as many carriers.", "Spin–orbit coupling on its heavy atoms can change the masses markedly.", "The moments are held in their order, which a real crystal may have lost at 300 K. Another order, even of nearly the same energy, can halve or double a heavy mass.", "These masses can depend strongly on the U, and with the same U two codes differed by a quarter in one of our tests. Real carriers in such a crystal may hop as small polarons, which are left out.", "The remaining notes are on the crystal's structure and ground state.", "In our tests on five chlorides and bromides, the gap in r²SCAN with a U was up to 1.5 eV too narrow.", "With spin–orbit coupling a gap in r²SCAN+U+rVV10 is usually too narrow, so it needn't be nearer the real one than the gap without.", "r²SCAN+U+rVV10 can choose the wrong magnetic order, or give one to a crystal that really has none."], "caution": "Some of these results are doubtful; see the notes after them.", "values": {"electron_mass_mₑ": 7.4, "electron_masses_by_direction_mₑ": {"in the ab plane": 7.7, "along c": 7.0}, "electron_density_of_states_mass_mₑ": 4.0, "effective_density_of_conduction_states_at_300_K_per_cm3": 2e+20, "conduction_bottom_at": "Γ", "distance_to_the_next_conduction_band_of_its_spin_eV": 0.0, "distance_to_the_conduction_bottom_of_the_other_spin_eV": 0.04, "hole_mass_mₑ": 11, "hole_masses_by_direction_mₑ": {"in the ab plane": 10, "along c": 13}, "hole_density_of_states_mass_mₑ": 5.0, "effective_density_of_valence_states_at_300_K_per_cm3": 2.8e+20, "valence_top_at": "Γ", "distance_to_the_next_valence_band_of_its_spin_eV": 0.0, "distance_to_the_valence_top_of_the_other_spin_eV": 1.41}, "structure": {"cell": {"a": 7.128, "c": 13.775}, "sites": [["K", "2b", 0, 0, 0], ["Bi", "2c", "1/3", "2/3", 0.25], ["V", "2d", "2/3", "1/3", 0.25], ["Br", "12i", 0.0225, 0.3783, 0.6353]], "relaxed_in": "r²SCAN+U+rVV10 (U = 1 eV on V)", "starting_structure": "a calculated one from the Alexandria database"}, "ground_state": {"method": "r²SCAN+U+rVV10", "program": "dft", "energy_above_hull_meV_per_atom": 30, "magnetic_order": "ferromagnetic", "kind_of_order_is_decided_in_this_method": false}, "notes_on_the_results": {"notes": ["The remaining notes are on the crystal's structure and ground state.", "The magnetic order is undecided, since the lowest states are too close to rank with confidence. The spins lie 7.1 Å or more apart and hardly couple, so they would be paramagnetic at all but the lowest temperatures.", "The gap depends on the order: in r²SCAN+U+rVV10 and on the same k-points, another state, with opposed spins and no net moment, has a gap that is 0.12 eV wider."], "on_the_method": {"known_error": "We have no test on magnets or on bands as narrow as its electrons' and holes', whose masses depend strongly on the functional and the U, and whose real carriers often hop as small polarons."}}, "run_times": {"this_property": ["r²SCAN+U+rVV10 single point with band energies, 5 runs (18 atoms, 108 k-points, spin-polarised): from 22 s (bands at 12 k-points) to 2.7 min (bands at 320 k-points) on 16 vCPUs (Intel Xeon), summing to 5.8 min.", "BoltzTraP2, band interpolation and Boltzmann transport (18 atoms, 18 bands, 91 irreducible k-points): 6 s on 4 vCPUs (Intel Xeon).", "Together these used 93 vCPU-minutes."]}}